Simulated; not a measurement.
{"formula": "CaP2", "space_group": "P2_1/c", "property": "Seebeck coefficient against doping and temperature", "of": {"carriers": "electrons"}, "method": {"name": "Boltzmann equation at a constant relaxation time, on HSE06's bands with spin–orbit coupling, as our own script fitted them to its levels and r²SCAN's", "program": "The DFT code and BoltzTraP2 26.3.1", "known_error": "In our only tests with gaps over 1 eV in r²SCAN, on three oxides and TiCoSb, whose gaps reach 2.2 eV, it fell short of all 14 measured coefficients, typically by a third. Our checks add no k-points between the lines that a note describes, so a value can occasionally be off by several times what they show, above all where many bands cross near an edge, as in a supercell."}, "notes": ["Each mass is that of one parabolic band with as many electrons and the same conductivity or Seebeck coefficient.", "The values without an axis are for grains of all orientations side by side. In so low a symmetry the axes are the conductivity's principal ones, which are found anew at each doping and temperature.", "While one sign of carrier conducts, the coefficient depends on how the relaxation time changes with energy, and not on its length. The second set of values has scattering in proportion to the density of states, which in doped crystals missed measurements by more, nearly always falling short, and sometimes had the wrong sign.", "Doping only moves the Fermi level in the static crystal's bands, which is crude at 10²¹ per cm³. Phonon drag and polarons are left out, and whether the crystal can be so doped or so heated isn't calculated."], "caution": "The crystal's structure or ground state is in some doubt; see the notes after the results.", "structure": {"cell": {"a": 5.895, "b": 11.537, "c": 7.35, "beta": 127.43}, "sites": [["Ca", "2a", 0, 0, 0], ["Ca", "4e", 0.3135, 0.1687, 0.6988], ["P", "4e", 0.1413, 0.6832, 0.3182], ["P", "4e", 0.2575, 0.6336, 0.9072], ["P", "4e", 0.4306, 0.5973, 0.2666]], "relaxed_in": "r²SCAN", "starting_structure": "a guess, made by putting other elements into another crystal's structure, and relaxing or resizing it with learned potentials"}, "values": {"net_doping_per_cm3": [1e+18, 1e+19, 1e+20, 1e+21], "seebeck_coefficient_microvolt_per_K": {"300 K": [-528, -333, -162, -61], "600 K": [-650, -453, -263, -110], "900 K": [-714, -516, -322, -146]}, "seebeck_coefficient_with_scattering_by_density_of_states_microvolt_per_K": {"300 K": [-436, -244, -86, -31], "600 K": [-559, -362, -178, -56], "900 K": [-629, -432, -241, -85]}, "seebeck_coefficient_by_axis_microvolt_per_K": {"best conducting": {"300 K": [-511, -317, -153, -64], "600 K": [-645, -448, -261, -110], "900 K": [-711, -514, -319, -145]}, "second": {"300 K": [-547, -352, -176, -70], "600 K": [-663, -466, -275, -116], "900 K": [-722, -524, -328, -145]}, "third": {"300 K": [-545, -349, -166, -45], "600 K": [-645, -447, -255, -101], "900 K": [-710, -512, -318, -150]}}, "conductivity_over_relaxation_time_1e18_per_ohm_m_s": {"300 K": [0.04, 0.39, 3.4, 25], "600 K": [0.03, 0.3, 2.8, 23], "900 K": [0.025, 0.25, 2.4, 21]}, "conductivity_over_relaxation_time_by_axis_1e18_per_ohm_m_s": {"best conducting": {"300 K": [0.063, 0.61, 5.0, 35], "600 K": [0.043, 0.43, 4.0, 33], "900 K": [0.036, 0.35, 3.5, 30]}, "second": {"300 K": [0.03, 0.29, 2.7, 23], "600 K": [0.025, 0.25, 2.5, 22], "900 K": [0.022, 0.22, 2.2, 20]}, "third": {"300 K": [0.027, 0.27, 2.6, 16], "600 K": [0.021, 0.21, 2.0, 15], "900 K": [0.017, 0.17, 1.7, 14]}}, "undoped_seebeck_coefficient_microvolt_per_K": {"900 K": 14}, "undoped_seebeck_coefficient_with_scattering_by_density_of_states_microvolt_per_K": {"900 K": 445}, "undoped_seebeck_coefficient_by_axis_microvolt_per_K": {"best conducting": {"900 K": 118}, "second": {"900 K": null}, "third": {"900 K": -384}}, "undoped_conductivity_over_relaxation_time_1e18_per_ohm_m_s": {"900 K": 0.00058}, "undoped_conductivity_over_relaxation_time_by_axis_1e18_per_ohm_m_s": {"best conducting": {"900 K": 0.0009}, "second": {"900 K": 0.00046}, "third": {"900 K": 0.00039}}, "undoped_carriers_of_each_sign_per_cm3": {"900 K": 1.1e+16}, "fermi_level_above_the_conduction_band_bottom_eV": {"300 K": [-0.09, -0.03, 0.05, 0.19], "600 K": [-0.25, -0.13, -0.01, 0.17], "900 K": [-0.44, -0.27, -0.08, 0.14]}, "conductivity_mass_in_electron_masses": {"300 K": [0.71, 0.72, 0.82, 1.1], "600 K": [0.94, 0.95, 0.99, 1.2], "900 K": [1.1, 1.1, 1.2, 1.3]}, "seebeck_mass_in_electron_masses": {"300 K": [1.3, 1.3, 1.5, 2.1], "600 K": [1.7, 1.7, 1.8, 2.0], "900 K": [1.8, 1.9, 1.9, 2.0]}, "highest_power_factor_over_relaxation_time_1e10_W_per_m_K2_s": {"300 K": 10, "600 K": 29, "900 K": 45}, "doping_at_that_power_factor_per_cm3": {"300 K": 5e+20, "600 K": 6e+20, "900 K": 9e+20}, "seebeck_coefficient_at_that_power_factor_microvolt_per_K": {"300 K": -88, "600 K": -137, "900 K": -157}, "with_a_coefficient_of_at_least_100_microvolt_per_K": {"highest_power_factor_over_relaxation_time_1e10_W_per_m_K2_s": {"300 K": 10}, "doping_at_that_power_factor_per_cm3": {"300 K": 4e+20}, "seebeck_coefficient_at_that_power_factor_microvolt_per_K": {"300 K": -101}}, "gap_of_these_bands_eV": 1.52}, "ground_state": {"method": "r²SCAN", "program": "dft", "energy_above_hull_meV_per_atom": 45, "magnetic_order": "none"}, "notes_on_the_results": {"notes": ["The bands are r²SCAN's, corrected by a fit to HSE06's own levels at 37 k-points. Near the edges the fit misses a point that is left out of it by about 4 meV, on average.", "The bands have a gap of 1.52 eV, against a gap of 1.09 eV in r²SCAN with spin–orbit coupling.", "Within 0.3 eV of their bottom, the conduction bands have minima at Γ (one valley), at a point near k = (0.15, 0, −0.22) (2 valleys, 0.02 eV higher) and at Γ (one valley, 0.09 eV higher). Here k is in the reciprocal axes of the conventional cell. Valleys with a barrier of under 15 meV between them count as one. Where two bands cross, the interpolation can make the crossing look like a valley.", "The sums count the calculated bands' states within 1.2 eV of the band edges, with BoltzTraP2's limit on the Fermi function's argument (fd._FD_XMAX) set to 60. For the second set, our script finds the mean squared velocity at each energy in bins of 0.005 meV, on up to eight randomly shifted k-meshes.", "BoltzTraP2 interpolated the bands from 1,305 k-points that symmetry leaves distinct, and misses further points near the edges by about 2 meV. The crystal's lattice planes lie up to 11.5 Å apart, so each k-point near a band edge was put on a line of 16 across the zone, at right angles to those planes. As a check, the sums were repeated with lines of half as many, and with a Fourier series that is smoother from one line to the next, each time with other random shifts. That changes the given tables of Seebeck coefficients and conductivities by 4% or less, with a coefficient's size taken as at least 86 μV/K and at most 500. Any that it changes by over 5%, or doesn't give, is null, as is an axis's coefficient wherever its conductivity is. So is any mass or power factor that rests on one, or itself changes by over 10%, or whose best doping isn't settled.", "The undoped values hang on the gap, and the coefficient above all on the assumption that electrons and holes have the same relaxation time. At 900 K they hold only for a perfect crystal, since a real one's defects can outnumber so few carriers. At 300 and 600 K so few carriers cross the gap that they aren't given.", "The highest power factor is sought among the dopings of 10¹⁷ to 10²¹ per cm³ that give the coefficient the carriers' own sign, and leave the Fermi level within 0.5 eV of the gap. At 300 K its coefficient is under 100 μV/K in size, so the carriers' own conduction of heat would leave a poor thermoelectric.", "The remaining notes are on the crystal's structure and ground state.", "Learned potentials relaxed some other structures of this formula and put them higher, and DFT didn't calculate them, so one may still be lower.", "At its size, the gap in r²SCAN is typically 20 to 40% too narrow, by our tests, and can be under half the real one."]}, "run_times": {"this_property": ["r²SCAN+SOC single point with band energies, 7 runs (18 atoms, 24 k-points): from 19 s (bands at 7 k-points) to 2.4 min (bands at 87 k-points) on 16 vCPUs, summing to 6.1 min.", "Gaussian-process model of a hybrid's correction to the bands, 3 runs: 1 to 2 s each on 4 vCPUs (AMD EPYC), summing to 5 s.", "HSE06+SOC single point with band energies, 2 runs (18 atoms, 12 k-points, light settings): 3.1 min (bands at 12 k-points) and 3.7 min (bands at 18 k-points) on 16 vCPUs (Intel Xeon).", "r²SCAN+SOC single point with band energies, 9 runs (18 atoms, 24 k-points): from 62 s (bands at 110 k-points) to 4.2 min (bands at 111 k-points) on 16 vCPUs (Intel Xeon), summing to 22 min.", "BoltzTraP2, band interpolation and Boltzmann transport, 3 runs (18 atoms, 14 bands): from 15 s (687 irreducible k-points) to 26 s (1,305 irreducible k-points) on 4 vCPUs (AMD EPYC), summing to 60 s.", "BoltzTraP2, band interpolation and search for valleys (18 atoms, 14 bands, 315 irreducible k-points): 4 s on 4 vCPUs (AMD EPYC).", "Together these used 9.5 vCPU-hours."]}}